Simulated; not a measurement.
{"material": "amorphous Ni₄₄Au₃₁P₂₅", "nominal_atomic_percent": {"Au": 31.0, "Ni": 44.0, "P": 25.0}, "how_its_cells_were_made": "The learned potential PET-MAD-S 1.6 cooled 6 melts of about 100 atoms (starting temperature 1500 to 1700 K) at 17 to 19 K/ps, with its pressure corrected to DFT's, to 45% of their starting temperature, and then to 300 K in a few ps. VASP, in r²SCAN at one k-point, without spin, then relaxed each glass's atoms and volume at 0 K. So fast a quench leaves more disorder than a real glass has, and the composition may really crystallise or unmix.", "caution": "Some of these results are doubtful; see the notes after them.", "cell": "Number 2 of 6. One cell's values scatter about the glass's.", "atoms_in_the_cell": {"Au": 31, "Ni": 44, "P": 25}, "structure": {"method": "A learned potential's quench, relaxed in r²SCAN by VASP.", "cubic_cell_side_angstrom": 11.154, "positions_angstrom": {"Au": [[9.92, 8.52, 2.95], [3.6, 4.17, 3.38], [0.71, 10.53, 2.84], [5.47, 1.0, 7.47], [10.12, 1.6, 2.87], [4.29, 1.75, 1.95], [9.51, 5.13, 9.52], [10.88, 0.86, 0.38], [1.97, 2.44, 10.75], [6.23, 10.2, 9.34], [0.91, 5.14, 3.38], [1.6, 2.48, 2.36], [1.42, 7.95, 1.81], [4.07, 9.4, 2.31], [0.74, 7.77, 4.62], [1.02, 9.72, 6.82], [9.98, 10.29, 5.07], [10.0, 3.57, 0.87], [10.62, 8.29, 9.18], [8.95, 10.63, 9.86], [3.23, 6.88, 3.68], [3.44, 10.31, 8.55], [3.96, 6.2, 1.07], [4.57, 3.75, 11.06], [10.39, 6.59, 0.53], [2.53, 11.11, 0.78], [1.48, 5.0, 0.69], [2.86, 2.01, 8.17], [0.66, 0.24, 9.01], [4.6, 1.17, 10.25], [8.62, 10.64, 1.6]], "Ni": [[7.04, 0.86, 0.03], [7.5, 5.43, 7.82], [5.2, 3.36, 6.11], [7.73, 4.37, 3.16], [3.47, 6.39, 7.76], [6.42, 7.02, 0.18], [10.53, 9.29, 0.46], [5.07, 9.73, 6.46], [5.27, 4.53, 8.46], [7.06, 4.69, 10.43], [2.81, 4.5, 9.3], [7.76, 1.59, 8.75], [7.72, 1.63, 6.17], [6.8, 2.98, 1.25], [6.73, 8.79, 1.88], [8.41, 10.65, 7.24], [0.37, 2.49, 7.49], [8.19, 7.42, 9.6], [9.9, 4.26, 4.75], [8.97, 6.55, 4.44], [6.63, 6.5, 5.51], [3.14, 8.61, 11.08], [8.0, 8.73, 5.66], [6.63, 7.97, 7.76], [10.28, 7.5, 6.64], [3.01, 0.3, 6.24], [0.9, 6.06, 9.32], [7.52, 4.16, 5.66], [5.43, 11.1, 3.95], [9.1, 3.48, 7.38], [2.76, 0.67, 3.88], [2.72, 2.9, 5.58], [10.04, 2.46, 9.55], [4.71, 7.94, 9.36], [2.15, 5.37, 5.78], [10.37, 1.85, 5.45], [5.8, 6.35, 2.99], [11.09, 5.06, 7.16], [7.91, 0.48, 3.92], [2.99, 8.14, 5.98], [8.14, 6.68, 2.05], [6.19, 2.48, 3.9], [5.27, 8.37, 4.47], [2.04, 8.2, 8.76]], "P": [[3.49, 4.28, 7.17], [9.09, 5.67, 6.39], [6.61, 0.94, 2.17], [8.44, 8.24, 0.49], [7.3, 7.85, 3.78], [6.21, 6.39, 9.26], [5.78, 4.7, 4.41], [8.06, 2.72, 10.6], [9.73, 5.25, 2.68], [1.26, 6.92, 7.09], [6.86, 3.27, 7.65], [0.57, 3.93, 9.1], [1.0, 0.52, 5.23], [6.57, 5.15, 1.36], [1.25, 9.49, 10.45], [4.96, 7.47, 6.53], [0.65, 3.66, 5.63], [5.33, 9.03, 0.14], [3.61, 9.86, 4.71], [4.42, 1.57, 5.09], [2.95, 6.62, 9.99], [9.66, 1.3, 7.59], [8.48, 2.59, 4.34], [8.72, 8.56, 7.75], [6.92, 10.63, 5.6]]}}, "density": {"method": "The volume that VASP's r²SCAN gave after the learned potential's quench.", "known_error": "Against 31 measured amorphous metals it was 3% high on average, and its root-mean-square error in a change was 9%.", "g_per_cm3": 11.3}, "resistivity": {"method": "Calculated by the Kubo–Greenwood formula, in r²SCAN without spin, by our plane-wave PAW DFT code, at 500 eV on a shifted 3×3×3 mesh. The formula's delta function is broadened to a half-width of 0.1 eV at 1/e of its height. The conductivity is averaged over the axes. The structure is VASP's relaxed one, with no thermal motion, so the temperature enters only by the Fermi function. Spin–orbit coupling, localisation beyond the cell, and a real sample's impurities, voids and surfaces are left out.", "known_error": "It narrowly missed our bar on 93 measured amorphous metals with under 40% of Mn, Fe and Co. It was about 10% low on average, and the root-mean-square error of the logarithm was 26% (32% among films), against 53% for one constant. By a split made afterwards, the 71 that are based on transition metals give 21% against 28%, with 83% of clearly different pairs in the right order, where our bar is 85%. All ten that measure over 300 µΩ cm came out at 0.4 to 0.7 of that. Only one of the 93 held nitrogen, and none was a boride or phosphide of an early transition metal.", "at_300_k_microohm_cm": 164.0, "at_other_broadenings_microohm_cm": {"0.05 eV": 166.0, "0.2 eV": 149.0, "0.4 eV": 146.0}, "notes_on_the_results": {"cautions": ["Among the checked alloys that were calculated at 100 to 200 µΩ cm, one constant did as well as this method (22%), so a small difference from another such alloy may not be real."]}}, "density_of_states": {"method": "Our sums over the same levels, in r²SCAN without spin, by our plane-wave PAW DFT code, each broadened by exp(−x²/s²) with s = 0.15 eV, and counting both spins.", "known_error": "It wasn't checked against measurements. A measured Sommerfeld coefficient is larger than the bare one, by the electrons' coupling to vibrations and spins.", "at_the_fermi_level_per_ev_and_atom": 0.42}, "notes_on_the_results": {"caution": ["Some or all of this alloy's cells have partly unmixed, into domains about as wide as a cell. So the values can depend on the cell's size, and needn't be a uniform glass's."]}, "run_times": ["r²SCAN ground state and Kubo–Greenwood sums in our DFT code (100 atoms): 259 s on 16 vCPUs (AMD EPYC)."]}